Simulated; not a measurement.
{"formula": "CrMn4Co10Ga5", "space_group": "R-3m", "property": "orbital make-up of the electronic states", "method": {"name": "r²SCAN, with Löwdin's projections of the states", "program": "our DFT code", "known_error": "In our tests on 61 crystals, our DFT code and VASP agreed within 0.05 eV on a centre and 1 point on a share nine times in ten, but another choice of orbitals often changes a share by 10 to 60% of itself, and typically moves a centre by 0.1 eV, or by 0.3 for an early metal's d and 0.7 for a metal's p."}, "notes": ["Our DFT code projects the states on free atoms' orbitals, made orthogonal by Löwdin's method, and our own script averages over energy, so counts and shares are approximate.", "A shell's centre is the mean energy of the middle 80% of its filled states, over all its element's atoms, and its marks are the means around their 10% and 90% points. Its count includes its share of the bonds, so a formally empty shell has one too.", "Energies are from the Fermi level, and states are counted down to −12 eV, or −17 for Cr 3d, Ga 4s and Ga 4p. A shell may have gaps between its marks, so its centre is a mean and needn't be a level. Weight in a distant band can pull a mark far out, and the centre too.", "Densities of states are of both spins, and are converged to about 5%, except beside narrow peaks and in dips. Those at the Fermi level are averaged over about 0.1 eV, so beside a steep edge they take in its tail.", "The rest of the states lies in shells that aren't named, such as most elements' outer s, or in no orbital, as between the atoms. Most metals' empty p shells aren't projected on, so their neighbours' counts and shares take in part of that weight.", "The remaining notes are on the crystal's structure and ground state.", "r²SCAN puts the magnetic metals Cr, Fe and Co too low in energy beside many of their compounds, so one that has been made can seem unstable, most of all where that element is among its competing phases.", "r²SCAN can give a metal moments that are too large, or that the real one lacks, and can choose the wrong order."], "caution": "The crystal's structure or ground state is in some doubt; see the notes after the results.", "values": {"filled_shells": {"Cr 3d": {"electrons_per_atom": 5.1, "centre_eV": -1.87, "lower_mark_eV": -4.5, "upper_mark_eV": -0.3}, "Mn 3d": {"electrons_per_atom": 5.7, "centre_eV": -2.28, "lower_mark_eV": -4.3, "upper_mark_eV": -0.8}, "Co 3d": {"electrons_per_atom": 7.9, "centre_eV": -1.77, "lower_mark_eV": -3.7, "upper_mark_eV": -0.5}, "Ga 4s": {"electrons_per_atom": 1.2, "centre_eV": -7.54, "lower_mark_eV": -9.3, "upper_mark_eV": -3.3}, "Ga 4p": {"electrons_per_atom": 2.7, "centre_eV": -3.74, "lower_mark_eV": -6.2, "upper_mark_eV": -1.2}}, "states_at_the_fermi_level_per_eV_per_atom": 0.5, "mean_states_per_eV_per_atom_in_ranges_from_the_fermi_level": {"−1.5 to 0 eV": 1.72, "−0.3 to 0 eV": 0.81, "0 to 0.3 eV": 0.42, "0 to 1.5 eV": 0.33}, "shares_at_the_fermi_level_percent": {"Co 3d": 57, "Mn 3d": 18, "Cr 3d": 12, "Ga 4p": 7, "Ga 4s": 1, "the rest": 5}, "states_at_the_fermi_level_per_eV_per_atom_of_its_element": {"Cr 3d": 1.14, "Mn 3d": 0.44, "Co 3d": 0.57, "Ga 4s": 0.022, "Ga 4p": 0.14}}, "structure": {"cell": {"a": 4.022, "c": 49.328}, "sites": [["Cr", "3a", 0, 0, 0], ["Mn", "6c", 0, 0, 0.2013], ["Mn", "6c", 0, 0, 0.3998], ["Co", "6c", 0, 0, 0.0495], ["Co", "6c", 0, 0, 0.1509], ["Co", "6c", 0, 0, 0.2502], ["Co", "6c", 0, 0, 0.3497], ["Co", "6c", 0, 0, 0.4502], ["Ga", "3b", 0, 0, 0.5], ["Ga", "6c", 0, 0, 0.0997], ["Ga", "6c", 0, 0, 0.3002]], "relaxed_in": "r²SCAN", "starting_structure": "a calculated one from the Materials Project"}, "ground_state": {"method": "r²SCAN", "program": "our DFT code", "energy_above_hull_meV_per_atom": 16, "magnetic_order": "antiferromagnetic", "kind_of_order_is_decided_in_this_method": false}, "notes_on_the_results": {"notes": ["Within 1.5 eV of the Fermi level the density of states, per eV and atom and averaged over about 0.1 eV, is highest (2.88) at −1.15 eV. It stays above half of that from −1.93 to −0.63 eV, which reaches beyond those 1.5 eV. Within 1.5 eV of the Fermi level it is lowest (0.22) at +1.30 eV.", "The remaining notes are on the crystal's structure and ground state.", "The magnetic order is undecided, since the lowest states are too close to rank with confidence."]}, "run_times": {"this_property": ["Our DFT code, r²SCAN single point with density of states (40 atoms, 10×10×10 k-mesh, 19×19×19 k-mesh for the density of states, spin-polarised): 68 min on 16 vCPUs (AMD EPYC)."]}}